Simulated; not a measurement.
{"formula": "Sc2HfC2", "space_group": "R-3m", "property": "relaxed structure and formation energy", "method": {"name": "r²SCAN", "program": "dft", "known_error": "On alloys and other crystals with few anions or none in our tests, it missed measured formation enthalpies by 0.05 eV per atom and volumes by 1.5% on average. Its competing phases and elements may have used any of our builds. Put on one zero, their energies agreed within 0.13 meV per atom in nine of ten, but about one magnetic run in fifty ended in another state."}, "notes": ["A learned potential took the relaxation's first steps, and DFT finished it. No distortion of lower symmetry was looked for, except any that an order of spins or orbitals brings, so the crystal may be unstable against one.", "The values with spin–orbit coupling rest on a further run, with no atom moved. All the others leave it out.", "The hull is built from a list of measured and predicted phases of these elements, in the same method. Most of those were relaxed by a learned potential and then loosely by DFT, which in a few left the potential's cell as it was.", "In our tests the cohesive energies of 22 transition metals missed by 0.4 eV per atom on average, and a compound carries its elements' errors in proportion.", "The states at the Fermi level are averaged over about 0.1 eV.", "The formation energy is relative to hcp Sc (ferromagnetic in r²SCAN, unlike the real metal; the moments lower that metal by about 40 meV per Sc atom), hcp Hf and graphite.", "Our list of phases has no other structure of this formula, so none was compared."], "caution": "Some of these results are doubtful; see the notes after them.", "structure": {"cell": {"a": 3.305, "c": 25.206}, "sites": [["Sc", "6c", 0, 0, 0.2324], ["Hf", "3a", 0, 0, 0], ["C", "6c", 0, 0, 0.3877]], "relaxed_in": "r²SCAN", "before_relaxation": {"source": "a guess, made by putting other elements into another crystal's structure, and relaxing or resizing it with learned potentials", "space_group": "R-3m", "cell": {"a": 3.303, "c": 24.879}, "sites": [["Sc", "6c", 0, 0, 0.23], ["Hf", "3a", 0, 0, 0], ["C", "6c", 0, 0, 0.3887]]}}, "values": {"formation_energy_eV_per_atom": -0.774, "energy_above_hull_meV_per_atom": 7, "cohesive_energy_eV_per_atom": 6.7, "band_gap_eV": 0.0, "states_at_fermi_level_per_eV_per_atom": 0.41, "unenhanced_sommerfeld_coefficient_mJ_per_K2_per_mol_of_atoms": 0.96, "density_g_per_cm3": 6.11, "volume_Å3_per_atom": 15.9, "magnetic_order": "none", "formation_energy_with_spin_orbit_eV_per_atom": -0.774, "band_gap_with_spin_orbit_eV": 0.0, "states_at_fermi_level_with_spin_orbit_per_eV_per_atom": 0.41, "dimensions_of_bonding": 3, "is_polar": false, "nearest_neighbours_Å": {"Sc–C": 2.24, "Hf–C": 2.35}, "neighbours": {"Sc": "3 C at 2.24 Å, 3 Hf at 3.18 Å and 6 Sc at 3.31 Å", "Hf": "6 C at 2.35 Å, 6 Sc at 3.18 Å and 6 Hf at 3.31 Å [HfC₆ octahedron]", "C": "3 Sc at 2.24 Å and 3 Hf at 2.35 Å"}, "lowest_mixture_of_other_formulas": [{"formula": "Sc2C", "space_group": "R-3m", "share_of_atoms": 0.6, "formation_energy_eV_per_atom": -0.579, "structure_is_by_analogy": true}, {"formula": "HfC", "space_group": "Fm-3m", "share_of_atoms": 0.4, "formation_energy_eV_per_atom": -1.086, "structure_is_from": "the Materials Project"}], "energy_above_that_mixture_meV_per_atom": 7}, "notes_on_the_results": {"notes": ["In a separate calculation of its elastic constants at 0 K, a strain lowered the structure's energy, so it came out mechanically unstable. These values are for it undistorted.", "Through its 3 C, Sc shares edges with 3 Hf, and corners with 6 Sc (Sc–C–Sc 95°) and 3 Hf. Through its 6 C, Hf shares edges with 6 Sc and 6 Hf, and corners with 6 Sc.", "The strongest bonds, judged by their lengths, form layers, but the longer bonds between those add up to enough for the network to count as three-dimensional. They wouldn't if all were about 0.1 Å longer, so calling it three-dimensional says little about how firmly the layers hold.", "The relaxed crystal is itself among the listed phases, one built by analogy with a form of Sc₂ZrC₂.", "No lower state came from starting with parallel or opposed spins."]}, "run_times": {"relaxation_and_ground_state": ["The learned potential PET-MAD, first guess at the structure, which DFT may not use (5 atoms): 12 s on 4 vCPUs (AMD EPYC).", "r²SCAN single point, 10 runs: from 6 s (5 atoms, 432 k-points, light settings) to 14 s (10 atoms, 256 k-points, spin-polarised, light settings) on 4 vCPUs (AMD EPYC), summing to 94 s.", "r²SCAN single point, 2 runs (10 atoms, 216 k-points, spin-polarised, light settings): 12 to 14 s each on 16 vCPUs (AMD EPYC).", "r²SCAN relaxation (5 atoms, 578 k-points, 6 steps): 10 s on 4 vCPUs (AMD EPYC).", "r²SCAN single point with band energies (5 atoms, 675 k-points, bands at 276 k-points): 13 s on 4 vCPUs (AMD EPYC).", "r²SCAN single point with density of states (5 atoms, 432 k-points, 3,456-point k-mesh for the density of states): 11 s on 4 vCPUs (AMD EPYC).", "r²SCAN+SOC single point with density of states (5 atoms, 432 k-points, 3,456-point k-mesh for the density of states): 14 s on 16 vCPUs (AMD EPYC).", "Together these used 20 vCPU-minutes."]}}